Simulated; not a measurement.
{"material": "amorphous SiO₂/largely crystalline HfO₂ with an oxide layer of 75% Ba and 25% V", "family": "dipole layers between amorphous silica and largely crystalline hafnia", "design": {"dopant": "V", "codopant": "Ba", "share": 75}, "added_cations_1e14_per_cm2": {"Ba": 5.44, "V": 1.81}, "method": "Learned potentials made this structure. NEP89 quenched the two films, and PET-MAD relaxed them, and then, with every mass set to 25 u, melted the middle of the stack at 5000 K, held it at 3200 K for 4.5 ps, cooled it to 1400 K in 9 ps and then to 100 K, and relaxed it. r²SCAN at 500 eV (PAW, Γ point, dipole correction) then relaxed it for up to 12 steps, towards 0.12 eV/Å. Atoms tagged 0 stayed where the potentials put them, and those tagged 2 moved as one body. The undoped stacks' and crystalline oxides' values were calculated beforehand in the DFT code, with the same PAW files. A threshold shift is the vacuum step of a blank, which is the same stack with a layer of HfO₂, less this stack's.", "check_against_measurements": "This method missed its check: for six elements, differences between mean shifts were 0.32 V off, where 0.25 was allowed and predicting no change gives 0.44. That supports a large change's direction, and not its size. The other quantities are unchecked. No measured shift was compared for Ba. No measured shift was compared for V.", "limits": "There is no silicon channel, gate metal or fixed charge, and the layer was put at the interface by hand. The potentials have no explicit long-range electrostatics. PET-MAD's energies favour large dipoles more than r²SCAN's do, so it probably exaggerates differences between layers. The slab's free faces can set its gap. The melt's height is fixed by an assumed volume for each oxide, which the added thickness mostly repeats.", "note": "This is one small glass. Its step scatters from glass to glass by 0.6 to 1.2 V, depending on the layer, so only the mean of many is a prediction. A state's shares are as the DFT code divides it among the atoms, and another division would give other shares.", "zero_of_the_shifts": "The blank only adds HfO₂ to HfO₂, which should shift nothing, yet its vacuum step lies 0.26 ± 0.05 V from that of the stack with no layer, for an unknown cause. So the zero of these shifts is unsure by about that much, and those from the blank were mostly more negative than the measured ones.", "threshold_shift_of_all_cells_V": {"mean": -1.229, "standard_error": 0.091, "cells": 128, "mean_from_the_stack_with_no_layer": -0.965}, "r2SCAN": {"vacuum_step_hafnia_less_silica_eV": -0.791, "slab_gap_eV": 1.739, "highest_filled_state_shares": {"O": 0.94, "Si": 0.02, "Hf": 0.01, "V": 0.0, "Ba": 0.03}, "lowest_empty_state_shares": {"O": 0.27, "Si": 0.03, "Hf": 0.0, "V": 0.7, "Ba": 0.0}, "threshold_shift_V": -0.499, "largest_force_left_eV_per_angstrom": 0.723, "dopants": {"Ba": {"effective_coordination_number": 6.13, "oxygen_bond_angstrom": 2.747, "share_of_its_oxygens_on_Si": 0.63, "share_of_its_oxygens_on_Hf": 0.33}, "V": {"effective_coordination_number": 3.8, "oxygen_bond_angstrom": 1.707, "share_of_its_oxygens_on_Si": 0.5, "share_of_its_oxygens_on_Hf": 0.12}}, "Si_O_Si_bridges": 40, "oxygens_on_one_Si": 16, "O_O_bonds": 0}, "structure_from_the_learned_potentials": {"cell_angstrom": [10.5, 10.5, 30.0], "elements": "O Si O Si O O O Si Si Si Si O O O O O O O Si O O O O O O O O Si Si O O O Si Si Si Si O O O O O Si O Si Si O O Si O O O Si Si Si O O Si O O O O O O O O O O Si Si O O Si O O O Hf Hf O O O O Hf Hf O O Hf O O O Hf Hf O Hf O O O O O O Hf Hf Hf O Hf Hf O O O O O O O O O Hf Hf Hf O O O O Hf Hf O O O Hf O O Hf O Hf Hf O Hf O O O O Hf O O O O V O Ba O O Ba O O O O O V O Ba Ba Ba Ba O O", "tags": "0001110010001000011100110010001011000011000011100001111111001111101111101221112211222212211111211122221112111111111222212222221111212121221222221111111111111111111", "positions_angstrom": [[5.39, 8.342, 5.945], [2.246, 3.444, 6.029], [2.34, 6.485, 8.013], [3.548, 8.886, 11.098], [8.943, 5.296, 10.725], [9.035, 0.653, 13.129], [1.194, 2.421, 5.312], [0.856, 8.887, 6.528], [7.706, 4.452, 10.178], [4.861, 2.137, 6.644], [2.404, 6.354, 6.384], [0.125, 1.775, 7.637], [9.452, 9.721, 10.764], [1.341, 10.381, 6.09], [5.27, 7.155, 8.261], [6.27, 3.005, 6.656], [5.158, 4.375, 8.504], [3.635, 4.013, 10.373], [2.129, 1.171, 11.166], [5.082, 8.46, 18.711], [3.773, 2.955, 5.737], [7.704, 4.504, 8.539], [7.917, 2.253, 14.926], [4.156, 5.955, 12.318], [3.962, 6.274, 6.015], [1.108, 8.76, 8.125], [2.458, 7.943, 10.276], [6.443, 4.4, 7.508], [5.823, 9.786, 6.559], [7.312, 9.922, 5.97], [7.261, 0.43, 10.236], [1.628, 7.661, 5.789], [7.329, 3.688, 15.698], [6.847, 1.741, 11.041], [0.986, 2.712, 8.617], [5.941, 8.342, 9.116], [6.418, 5.698, 6.516], [5.719, 9.681, 8.188], [3.108, 10.442, 10.791], [0.172, 9.031, 13.099], [4.353, 1.982, 8.195], [0.433, 1.247, 6.133], [5.031, 0.62, 6.085], [8.786, 10.09, 6.523], [10.066, 10.195, 12.231], [5.022, 8.561, 10.444], [3.394, 8.598, 12.649], [1.553, 7.498, 9.027], [9.752, 8.802, 6.26], [9.444, 0.815, 5.671], [1.853, 4.984, 5.694], [3.683, 2.647, 13.547], [0.034, 5.177, 10.304], [3.852, 8.459, 17.567], [0.72, 0.795, 11.857], [2.827, 2.143, 12.252], [7.588, 0.961, 13.895], [5.502, 2.362, 10.402], [0.121, 3.906, 9.264], [8.699, 10.322, 8.138], [7.518, 8.375, 9.503], [7.942, 2.947, 10.807], [5.739, 3.564, 15.907], [0.326, 6.614, 9.596], [1.785, 1.92, 9.772], [2.088, 3.343, 7.628], [0.8, 4.947, 11.667], [8.293, 9.832, 9.641], [4.551, 3.116, 9.323], [2.367, 4.087, 17.083], [6.676, 1.457, 12.618], [5.295, 6.881, 6.659], [3.221, 10.021, 17.655], [7.85, 0.474, 24.684], [7.521, 9.224, 22.871], [4.884, 5.83, 20.553], [7.574, 0.446, 19.581], [9.077, 7.735, 17.775], [10.29, 0.479, 24.634], [4.993, 9.231, 22.675], [6.179, 7.529, 20.989], [2.084, 3.9, 19.062], [1.159, 3.974, 23.16], [2.598, 3.973, 24.686], [5.04, 7.479, 24.633], [8.995, 5.725, 24.26], [8.911, 3.757, 20.344], [7.849, 3.974, 24.688], [2.272, 2.224, 22.872], [10.078, 2.119, 20.451], [7.384, 7.734, 18.829], [0.874, 2.35, 15.303], [7.372, 4.22, 19.089], [6.062, 0.484, 21.01], [2.599, 0.474, 24.686], [0.626, 5.023, 15.048], [6.023, 5.789, 18.833], [0.996, 0.466, 20.965], [7.522, 2.226, 22.873], [3.744, 5.724, 24.261], [3.745, 9.223, 24.26], [6.409, 3.976, 23.161], [3.537, 2.146, 18.913], [10.12, 5.58, 20.515], [10.144, 9.352, 20.626], [2.271, 9.224, 22.872], [3.642, 4.259, 20.268], [0.751, 5.558, 18.841], [4.364, 8.206, 16.076], [0.919, 3.932, 20.958], [1.032, 2.182, 18.96], [6.39, 2.234, 19.104], [6.106, 4.017, 20.968], [7.952, 3.861, 17.221], [4.882, 2.236, 20.455], [1.158, 0.475, 23.16], [8.995, 2.225, 24.262], [10.29, 3.98, 24.63], [10.244, 2.232, 22.676], [0.377, 7.468, 20.94], [7.85, 7.474, 24.685], [1.159, 7.475, 23.158], [8.995, 9.224, 24.26], [2.599, 7.473, 24.684], [10.243, 9.234, 22.674], [10.243, 5.733, 22.675], [4.611, 8.931, 20.671], [8.268, 8.924, 20.137], [8.938, 0.568, 21.132], [0.701, 7.588, 17.832], [2.272, 5.723, 22.871], [2.224, 0.511, 19.154], [6.409, 7.475, 23.16], [3.612, 0.2, 20.524], [6.408, 0.474, 23.159], [7.709, 4.864, 14.673], [7.522, 5.724, 22.874], [10.29, 7.48, 24.631], [3.55, 7.33, 20.825], [3.744, 2.224, 24.262], [4.994, 2.23, 22.677], [5.039, 3.979, 24.633], [5.04, 0.476, 24.632], [4.993, 5.733, 22.676], [1.653, 3.799, 15.526], [0.814, 8.329, 16.095], [5.37, 1.088, 16.641], [3.976, 1.452, 14.522], [6.354, 5.063, 10.881], [9.248, 10.13, 16.429], [4.954, 3.518, 12.874], [8.376, 6.057, 19.662], [2.944, 3.932, 14.272], [2.717, 7.425, 18.059], [0.721, 9.422, 18.85], [4.772, 4.661, 11.584], [9.097, 1.386, 18.773], [5.26, 5.945, 15.016], [1.485, 6.844, 13.156], [9.64, 3.623, 13.294], [2.485, 9.853, 14.696], [7.187, 9.784, 18.018], [7.086, 10.313, 14.836]]}, "structure_after_r2SCAN": {"cell_angstrom": [10.5, 10.5, 30.0], "elements": "O Si O Si O O O Si Si Si Si O O O O O O O Si O O O O O O O O Si Si O O O Si Si Si Si O O O O O Si O Si Si O O Si O O O Si Si Si O O Si O O O O O O O O O O Si Si O O Si O O O Hf Hf O O O O Hf Hf O O Hf O O O Hf Hf O Hf O O O O O O Hf Hf Hf O Hf Hf O O O O O O O O O Hf Hf Hf O O O O Hf Hf O O O Hf O O Hf O Hf Hf O Hf O O O O Hf O O O O V O Ba O O Ba O O O O O V O Ba Ba Ba Ba O O", "tags": "0001110010001000011100110010001011000011000011100001111111001111101111101221112211222212211111211122221112111111111222212222221111212121221222221111111111111111111", "positions_angstrom": [[5.39, 8.342, 5.945], [2.246, 3.444, 6.029], [2.34, 6.485, 8.013], [3.591, 8.892, 11.004], [8.973, 5.287, 10.735], [9.181, 0.556, 12.721], [1.194, 2.421, 5.312], [0.856, 8.887, 6.528], [7.772, 4.411, 10.164], [4.861, 2.137, 6.644], [2.404, 6.354, 6.384], [0.125, 1.775, 7.637], [9.604, 9.53, 10.573], [1.341, 10.381, 6.09], [5.27, 7.155, 8.261], [6.27, 3.005, 6.656], [5.158, 4.375, 8.504], [3.71, 3.946, 10.422], [2.238, 0.97, 11.001], [5.162, 7.634, 18.258], [3.773, 2.955, 5.737], [7.704, 4.504, 8.539], [8.196, 1.83, 14.73], [4.275, 5.881, 12.373], [3.962, 6.274, 6.015], [1.108, 8.76, 8.125], [2.502, 7.904, 10.248], [6.443, 4.4, 7.508], [5.823, 9.786, 6.559], [7.312, 9.922, 5.97], [7.36, 0.331, 10.244], [1.628, 7.661, 5.789], [7.568, 3.04, 15.728], [6.959, 1.692, 10.959], [0.986, 2.712, 8.617], [5.941, 8.342, 9.116], [6.418, 5.698, 6.516], [5.719, 9.681, 8.188], [3.285, 10.398, 10.429], [-0.034, 8.75, 13.066], [4.353, 1.982, 8.195], [0.433, 1.247, 6.133], [5.031, 0.62, 6.085], [8.786, 10.09, 6.523], [10.17, 9.93, 12.058], [5.085, 8.486, 10.478], [3.319, 8.784, 12.555], [1.553, 7.498, 9.027], [9.752, 8.802, 6.26], [9.444, 0.815, 5.671], [1.853, 4.984, 5.694], [3.755, 2.432, 13.376], [0.067, 5.17, 10.327], [4.097, 7.67, 16.981], [1.059, 0.249, 11.823], [2.953, 1.928, 12.077], [7.792, 0.712, 13.604], [5.62, 2.322, 10.326], [0.121, 3.906, 9.264], [8.699, 10.322, 8.138], [7.529, 8.313, 9.44], [8.062, 2.887, 10.71], [6.085, 2.692, 16.176], [0.342, 6.604, 9.608], [1.672, 1.849, 9.782], [2.088, 3.343, 7.628], [0.819, 4.923, 11.695], [8.342, 9.73, 9.594], [4.614, 3.096, 9.327], [2.779, 3.209, 16.764], [6.783, 1.434, 12.528], [5.295, 6.881, 6.659], [3.323, 9.15, 17.098], [8.15, -0.623, 24.28], [7.822, 8.127, 22.466], [5.184, 4.788, 20.172], [7.9, -0.687, 19.143], [9.397, 6.534, 17.245], [10.59, -0.618, 24.229], [5.293, 8.134, 22.27], [6.464, 6.486, 20.553], [2.405, 2.832, 18.74], [1.459, 2.877, 22.755], [2.899, 2.876, 24.282], [5.34, 6.382, 24.228], [9.295, 4.627, 23.855], [9.244, 2.708, 20.047], [8.15, 2.877, 24.284], [2.572, 1.127, 22.467], [10.343, 1.033, 20.039], [7.758, 6.592, 18.406], [0.906, 2.018, 14.899], [7.699, 3.171, 18.835], [6.368, -0.661, 20.577], [2.9, -0.624, 24.281], [0.797, 4.748, 15.42], [6.346, 4.806, 18.442], [1.284, -0.62, 20.542], [7.822, 1.128, 22.468], [4.044, 4.626, 23.856], [4.045, 8.126, 23.855], [6.709, 2.879, 22.756], [3.813, 1.101, 18.545], [10.491, 4.526, 20.124], [10.502, 8.216, 20.223], [2.572, 8.127, 22.467], [3.974, 3.201, 19.887], [1.139, 4.555, 18.476], [4.842, 7.58, 15.592], [1.252, 2.844, 20.55], [1.31, 1.122, 18.531], [6.7, 1.123, 18.732], [6.409, 2.931, 20.578], [8.508, 3.079, 17.045], [5.202, 1.127, 20.05], [1.458, -0.623, 22.756], [9.296, 1.128, 23.857], [10.59, 2.882, 24.226], [10.544, 1.134, 22.271], [0.76, 6.371, 20.642], [8.15, 6.377, 24.281], [1.459, 6.377, 22.753], [9.295, 8.127, 23.856], [2.899, 6.376, 24.279], [10.543, 8.136, 22.27], [10.543, 4.636, 22.27], [4.912, 7.893, 20.243], [8.661, 7.788, 19.68], [9.245, -0.557, 20.696], [0.987, 6.532, 17.184], [2.572, 4.626, 22.467], [2.478, -0.533, 18.768], [6.709, 6.377, 22.755], [3.903, -0.846, 20.103], [6.708, -0.623, 22.755], [7.662, 4.382, 14.841], [7.822, 4.626, 22.469], [10.59, 6.382, 24.226], [3.843, 6.262, 20.309], [4.044, 1.126, 23.857], [5.294, 1.133, 22.273], [5.34, 2.881, 24.228], [5.34, -0.621, 24.227], [5.293, 4.636, 22.272], [1.768, 3.352, 15.388], [1.055, 7.643, 15.583], [5.595, 0.167, 16.273], [4.033, 1.273, 14.394], [6.426, 4.983, 10.907], [9.075, 8.569, 15.549], [5.036, 3.38, 12.866], [8.715, 5.003, 19.352], [2.899, 3.713, 14.02], [3.076, 6.394, 17.142], [1.105, 8.193, 18.473], [4.86, 4.594, 11.626], [9.322, 0.416, 18.389], [5.077, 4.988, 15.518], [1.839, 6.675, 13.244], [9.616, 3.64, 13.328], [2.208, 9.952, 14.535], [7.482, 8.586, 17.599], [7.238, 9.924, 14.296]]}, "run_times": ["melt and quench of 2 cells with the learned potential PET-MAD, 64 runs (163 atoms): 2,195 to 5,053 s each on 4 vCPUs (AMD EPYC, Intel Xeon).", "r²SCAN relaxation, 128 runs (163 atoms): 127 to 901 s each on 16 vCPUs (AMD EPYC, Intel Xeon).", "HSE06 single point, 4 runs (163 atoms): 440 to 866 s each on 16 vCPUs (AMD EPYC, Intel Xeon)."]}